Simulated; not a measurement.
{"material": "amorphous SiO₂/largely crystalline HfO₂ with an oxide layer of 75% Ce and 25% V", "family": "dipole layers between amorphous silica and largely crystalline hafnia", "design": {"dopant": "V", "codopant": "Ce", "share": 75}, "added_cations_1e14_per_cm2": {"Ce": 5.44, "V": 1.81}, "method": "Learned potentials made this structure. NEP89 quenched the two films, and PET-MAD relaxed them, and then, with every mass set to 25 u, melted the middle of the stack at 5000 K, held it at 3200 K for 4.5 ps, cooled it to 1400 K in 9 ps and then to 100 K, and relaxed it. r²SCAN at 500 eV (PAW, Γ point, dipole correction) then relaxed it for up to 12 steps, towards 0.12 eV/Å. Atoms tagged 0 stayed where the potentials put them, and those tagged 2 moved as one body. The undoped stacks' and crystalline oxides' values were calculated beforehand in the DFT code, with the same PAW files. A threshold shift is the vacuum step of a blank, which is the same stack with a layer of HfO₂, less this stack's.", "check_against_measurements": "This method missed its check: for six elements, differences between mean shifts were 0.32 V off, where 0.25 was allowed and predicting no change gives 0.44. That supports a large change's direction, and not its size. The other quantities are unchecked. No measured shift was compared for Ce. No measured shift was compared for V.", "limits": "There is no silicon channel, gate metal or fixed charge, and the layer was put at the interface by hand. The potentials have no explicit long-range electrostatics. PET-MAD's energies favour large dipoles more than r²SCAN's do, so it probably exaggerates differences between layers. The slab's free faces can set its gap. The melt's height is fixed by an assumed volume for each oxide, which the added thickness mostly repeats.", "note": "This is one small glass. Its step scatters from glass to glass by 0.6 to 1.2 V, depending on the layer, so only the mean of many is a prediction. A state's shares are as the DFT code divides it among the atoms, and another division would give other shares.", "zero_of_the_shifts": "The blank only adds HfO₂ to HfO₂, which should shift nothing, yet its vacuum step lies 0.26 ± 0.05 V from that of the stack with no layer, for an unknown cause. So the zero of these shifts is unsure by about that much, and those from the blank were mostly more negative than the measured ones.", "threshold_shift_of_all_cells_V": {"mean": -0.461, "standard_error": 0.061, "cells": 122, "mean_from_the_stack_with_no_layer": -0.198}, "left_out_of_the_mean_because": "the gap was under 0.2 eV", "r2SCAN": {"vacuum_step_hafnia_less_silica_eV": -1.912, "slab_gap_eV": 0.042, "highest_filled_state_shares": {"Si": 0.05, "O": 0.9, "Hf": 0.0, "V": 0.0, "Ce": 0.05}, "lowest_empty_state_shares": {"Si": 0.0, "O": 0.05, "Hf": 0.0, "V": 0.0, "Ce": 0.95}, "threshold_shift_V": -0.18, "largest_force_left_eV_per_angstrom": 0.071, "dopants": {"Ce": {"effective_coordination_number": 4.95, "oxygen_bond_angstrom": 2.243, "share_of_its_oxygens_on_Si": 0.35, "share_of_its_oxygens_on_Hf": 0.58}, "V": {"effective_coordination_number": 4.2, "oxygen_bond_angstrom": 1.739, "share_of_its_oxygens_on_Si": 0.0, "share_of_its_oxygens_on_Hf": 0.78}}, "Si_O_Si_bridges": 42, "oxygens_on_one_Si": 12, "O_O_bonds": 0}, "structure_from_the_learned_potentials": {"cell_angstrom": [10.5, 10.5, 30.0], "elements": "Si O Si Si Si O O O O Si O O Si O O O O O Si O O Si O O Si Si O Si O Si O O O O Si O O Si O Si O O O Si Si O Si Si Si O Si O O O Si O O O O O O O O Si O O O O O Si O O O Hf Hf Hf Hf Hf Hf O Hf O Hf O O O O O Hf Hf O O O O Hf O O O Hf O O O O O Hf O O O O Hf Hf Hf Hf O O O O O O O O Hf O Hf O O O Hf O O O O Hf O O O O Hf O Hf O O Hf O V O Ce O O O Ce Ce O V O O O Ce O O Ce O O O O O Ce O O", "tags": "1111011000111011111000110010011000100100011110010011110001100100001101111212212111112121222112222111121212112122121122111121122111221122222212221111111111111111111111111", "positions_angstrom": [[8.91, 8.471, 12.248], [9.165, 10.082, 12.318], [6.241, 7.883, 13.349], [2.642, 7.844, 9.644], [8.864, 7.868, 6.62], [10.228, 2.01, 11.986], [2.107, 7.316, 11.112], [5.533, 2.681, 6.957], [7.373, 4.471, 6.317], [2.384, 2.802, 9.173], [1.995, 8.345, 14.095], [9.282, 4.099, 10.614], [5.326, 5.171, 12.082], [10.433, 10.126, 8.848], [5.123, 0.334, 10.853], [8.766, 1.126, 10.085], [8.506, 8.107, 10.765], [3.124, 1.566, 9.914], [7.492, 7.532, 9.57], [9.747, 3.645, 5.669], [7.304, 3.575, 8.762], [9.928, 2.061, 6.049], [7.906, 7.989, 13.535], [10.211, 7.684, 12.814], [4.35, 5.27, 9.077], [6.373, 3.944, 7.468], [3.217, 9.375, 9.691], [0.784, 9.171, 7.836], [3.167, 4.187, 8.958], [3.876, 4.762, 14.605], [0.799, 4.139, 12.556], [6.188, 0.344, 5.939], [8.029, 0.079, 7.784], [1.421, 7.861, 8.522], [0.1, 3.436, 11.251], [2.064, 2.247, 7.71], [4.922, 0.519, 8.291], [6.523, 2.425, 13.22], [10.311, 8.581, 6.699], [8.949, 4.845, 6.45], [3.718, 6.763, 9.157], [2.864, 10.194, 15.469], [3.518, 8.888, 18.677], [8.463, 4.608, 9.302], [4.077, 0.255, 9.64], [1.906, 10.106, 7.153], [2.13, 1.106, 6.576], [8.927, 1.042, 11.686], [5.07, 1.144, 6.791], [5.334, 5.141, 7.809], [5.02, 10.499, 12.408], [5.252, 7.771, 14.609], [6.129, 3.861, 12.58], [7.689, 5.912, 9.778], [7.746, 10.481, 6.178], [3.649, 1.097, 5.993], [9.071, 6.394, 5.945], [5.028, 4.979, 10.527], [6.075, 6.559, 12.419], [9.815, 1.931, 7.678], [0.899, 1.515, 5.578], [5.273, 1.375, 13.252], [9.45, 4.824, 8.007], [9.256, 0.728, 8.617], [8.181, 7.773, 8.105], [7.981, 8.925, 5.739], [3.928, 5.2, 12.995], [7.636, 1.738, 12.299], [8.751, 1.072, 5.461], [2.4, 9.926, 13.924], [6.092, 9.331, 12.655], [1.091, 3.182, 10.034], [1.936, 9.258, 20.599], [7.028, 9.224, 24.11], [5.216, 7.708, 19.304], [8.778, 6.64, 23.011], [5.275, 1.388, 23.008], [3.526, 5.026, 20.464], [5.275, 6.638, 23.012], [5.957, 0.169, 18.455], [6.784, 4.978, 20.381], [7.038, 4.099, 18.407], [6.636, 3.705, 16.318], [9.658, 1.891, 14.59], [1.774, 0.019, 24.479], [0.241, 6.17, 18.805], [0.03, 5.231, 22.532], [1.736, 6.431, 20.88], [0.027, 9.227, 24.111], [1.775, 6.638, 23.015], [0.023, 10.481, 22.526], [1.743, 1.239, 20.832], [0.257, 0.923, 18.653], [3.524, 10.476, 22.524], [0.026, 3.974, 24.112], [7.027, 2.501, 22.72], [1.774, 2.825, 24.536], [3.008, 3.377, 14.699], [8.791, 7.45, 19.024], [5.3, 2.526, 16.962], [8.948, 6.428, 20.822], [8.777, 8.076, 24.538], [8.61, 3.921, 20.368], [5.275, 0.017, 24.481], [6.945, 0.171, 20.331], [0.027, 7.757, 22.72], [5.329, 4.812, 15.31], [8.865, 7.093, 17.034], [8.774, 0.017, 24.485], [1.804, 7.738, 19.23], [8.777, 1.389, 23.01], [3.526, 9.224, 24.109], [0.136, 10.378, 20.384], [1.776, 8.078, 24.539], [5.232, 1.182, 20.902], [8.836, 0.783, 20.944], [7.028, 10.474, 22.525], [3.525, 7.75, 22.723], [3.579, 6.376, 18.958], [3.597, 9.904, 12.843], [10.4, 3.598, 18.752], [3.633, 10.435, 20.252], [0.026, 2.509, 22.718], [1.605, 2.406, 19.079], [3.159, 1.162, 18.595], [7.027, 7.751, 22.721], [8.773, 5.267, 24.482], [0.924, 2.425, 14.037], [5.122, 3.93, 20.288], [7.724, 9.012, 19.532], [5.276, 2.825, 24.535], [3.522, 5.224, 22.529], [0.012, 4.988, 20.419], [2.513, 3.742, 17.758], [7.024, 5.225, 22.527], [3.525, 2.502, 22.721], [5.274, 5.266, 24.485], [3.525, 3.973, 24.112], [8.778, 2.825, 24.538], [1.773, 1.39, 23.007], [1.818, 3.888, 20.485], [5.276, 8.076, 24.535], [7.026, 3.973, 24.11], [1.776, 5.268, 24.491], [6.338, 9.811, 17.051], [5.266, 9.192, 20.595], [9.701, 7.936, 15.386], [8.704, 3.264, 16.838], [5.239, 10.367, 15.95], [0.314, 5.932, 15.019], [1.512, 6.493, 12.958], [1.266, 5.236, 16.835], [2.985, 5.944, 15.293], [8.528, 3.178, 18.627], [7.029, 2.648, 14.72], [6.902, 6.506, 19.082], [1.212, 2.067, 16.048], [3.524, 1.681, 16.448], [5.729, 8.15, 17.324], [1.499, 0.669, 13.467], [3.69, 8.118, 16.09], [0.047, 9.726, 15.75], [7.956, 9.928, 16.453], [1.773, 7.453, 17.114], [5.214, 6.4, 20.951], [8.05, 1.611, 18.757], [9.674, 1.02, 16.477], [6.048, 8.094, 9.731], [10.413, 8.702, 19.255]]}, "structure_after_r2SCAN": {"cell_angstrom": [10.5, 10.5, 30.0], "elements": "Si O Si Si Si O O O O Si O O Si O O O O O Si O O Si O O Si Si O Si O Si O O O O Si O O Si O Si O O O Si Si O Si Si Si O Si O O O Si O O O O O O O O Si O O O O O Si O O O Hf Hf Hf Hf Hf Hf O Hf O Hf O O O O O Hf Hf O O O O Hf O O O Hf O O O O O Hf O O O O Hf Hf Hf Hf O O O O O O O O Hf O Hf O O O Hf O O O O Hf O O O O Hf O Hf O O Hf O V O Ce O O O Ce Ce O V O O O Ce O O Ce O O O O O Ce O O", "tags": "1111011000111011111000110010011000100100011110010011110001100100001101111212212111112121222112222111121212112122121122111121122111221122222212221111111111111111111111111", "positions_angstrom": [[8.948, 8.525, 12.201], [9.202, 10.134, 12.316], [6.3, 7.956, 13.289], [2.661, 7.867, 9.616], [8.864, 7.868, 6.62], [10.277, 2.044, 11.958], [2.133, 7.37, 11.095], [5.533, 2.681, 6.957], [7.373, 4.471, 6.317], [2.384, 2.802, 9.173], [1.954, 8.465, 14.096], [9.272, 4.124, 10.616], [5.388, 5.241, 12.043], [10.433, 10.126, 8.848], [5.142, 0.376, 10.838], [8.771, 1.153, 10.08], [8.512, 8.156, 10.735], [3.118, 1.576, 9.932], [7.494, 7.545, 9.56], [9.747, 3.645, 5.669], [7.304, 3.575, 8.762], [9.928, 2.061, 6.049], [7.96, 8.044, 13.502], [10.263, 7.765, 12.756], [4.35, 5.27, 9.077], [6.373, 3.944, 7.468], [3.227, 9.395, 9.69], [0.784, 9.171, 7.836], [3.167, 4.187, 8.958], [3.926, 4.888, 14.545], [0.834, 4.208, 12.499], [6.188, 0.344, 5.939], [8.029, 0.079, 7.784], [1.421, 7.861, 8.522], [0.107, 3.475, 11.218], [2.064, 2.247, 7.71], [4.922, 0.519, 8.291], [6.565, 2.499, 13.212], [10.311, 8.581, 6.699], [8.949, 4.845, 6.45], [3.718, 6.763, 9.157], [2.967, 10.286, 15.445], [3.65, 9.145, 18.558], [8.454, 4.621, 9.293], [4.084, 0.275, 9.64], [1.906, 10.106, 7.153], [2.13, 1.106, 6.576], [8.959, 1.094, 11.674], [5.07, 1.144, 6.791], [5.334, 5.141, 7.809], [5.066, 10.569, 12.395], [5.301, 7.832, 14.54], [6.184, 3.943, 12.579], [7.691, 5.929, 9.784], [7.746, 10.481, 6.178], [3.649, 1.097, 5.993], [9.071, 6.394, 5.945], [5.058, 4.991, 10.509], [6.142, 6.633, 12.356], [9.815, 1.931, 7.678], [0.899, 1.515, 5.578], [5.298, 1.466, 13.213], [9.45, 4.824, 8.007], [9.256, 0.728, 8.617], [8.181, 7.773, 8.105], [7.981, 8.925, 5.739], [3.98, 5.32, 12.939], [7.69, 1.803, 12.314], [8.751, 1.072, 5.461], [2.449, 10.011, 13.916], [6.167, 9.426, 12.642], [1.08, 3.204, 10.001], [2.064, 9.525, 20.477], [7.157, 9.488, 23.988], [5.376, 7.981, 19.194], [8.907, 6.904, 22.89], [5.404, 1.652, 22.887], [3.651, 5.316, 20.344], [5.405, 6.901, 22.891], [6.042, 0.382, 18.31], [6.898, 5.225, 20.268], [7.125, 4.301, 18.312], [6.698, 3.881, 16.255], [9.743, 2.129, 14.547], [1.904, 0.282, 24.358], [0.372, 6.421, 18.728], [0.16, 5.495, 22.41], [1.875, 6.704, 20.764], [0.156, 9.49, 23.989], [1.905, 6.902, 22.894], [0.152, 10.744, 22.405], [1.865, 1.512, 20.712], [0.375, 1.186, 18.553], [3.654, 10.739, 22.403], [0.156, 4.238, 23.991], [7.157, 2.765, 22.599], [1.903, 3.088, 24.415], [3.112, 3.471, 14.588], [8.907, 7.691, 18.906], [5.362, 2.722, 16.926], [9.071, 6.68, 20.701], [8.907, 8.339, 24.416], [8.731, 4.155, 20.243], [5.405, 0.28, 24.36], [7.059, 0.405, 20.207], [0.157, 8.02, 22.599], [5.373, 4.963, 15.252], [9.094, 7.305, 16.922], [8.904, 0.281, 24.364], [1.923, 8.001, 19.135], [8.907, 1.652, 22.889], [3.656, 9.488, 23.988], [0.264, 10.639, 20.282], [1.905, 8.342, 24.418], [5.367, 1.441, 20.759], [8.95, 1.01, 20.813], [7.158, 10.738, 22.404], [3.655, 8.014, 22.602], [3.727, 6.661, 18.823], [3.664, 9.933, 12.858], [10.512, 3.86, 18.611], [3.764, 10.693, 20.136], [0.155, 2.772, 22.596], [1.721, 2.66, 18.959], [3.261, 1.417, 18.469], [7.156, 8.015, 22.6], [8.902, 5.53, 24.361], [1.019, 2.534, 13.957], [5.228, 4.2, 20.172], [7.774, 9.226, 19.367], [5.406, 3.088, 24.413], [3.652, 5.487, 22.408], [0.123, 5.226, 20.322], [2.572, 4.0, 17.6], [7.153, 5.489, 22.405], [3.655, 2.765, 22.6], [5.404, 5.53, 24.363], [3.654, 4.237, 23.991], [8.907, 3.089, 24.417], [1.903, 1.654, 22.885], [1.946, 4.164, 20.338], [5.406, 8.339, 24.414], [7.156, 4.236, 23.989], [1.905, 5.531, 24.37], [6.435, 10.032, 16.905], [5.381, 9.45, 20.509], [9.852, 8.172, 15.239], [8.819, 3.54, 16.728], [5.382, 10.606, 15.772], [0.347, 6.096, 14.925], [1.59, 6.558, 12.939], [1.221, 5.427, 16.786], [2.977, 6.039, 15.197], [8.638, 3.419, 18.512], [7.056, 2.728, 14.72], [7.036, 6.729, 18.948], [1.334, 2.222, 15.973], [3.626, 1.825, 16.324], [5.832, 8.37, 17.181], [1.574, 0.758, 13.436], [3.764, 8.216, 16.049], [0.162, 9.956, 15.739], [8.071, 10.139, 16.352], [1.853, 7.643, 17.016], [5.347, 6.669, 20.823], [8.184, 1.831, 18.607], [9.751, 1.238, 16.438], [6.056, 8.111, 9.745], [10.51, 8.955, 19.182]]}, "run_times": ["melt and quench of 2 cells with the learned potential PET-MAD, 64 runs (169 atoms): 2,076 to 7,426 s each on 4 vCPUs (AMD EPYC, Intel Xeon).", "r²SCAN relaxation, 126 runs (169 atoms): 527 to 4,284 s each on 16 vCPUs (AMD EPYC, Intel Xeon).", "HSE06 single point, 4 runs (169 atoms): 1,064 to 1,341 s each on 16 vCPUs (AMD EPYC, Intel Xeon).", "r²SCAN relaxation, with no result as it passed its time limit: 21,604 s on 16 vCPUs (Intel Xeon)."]}